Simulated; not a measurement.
{"material": "amorphous SiO₂/largely crystalline HfO₂ with an oxide layer of 50% Sc and 50% Y", "family": "dipole layers between amorphous silica and largely crystalline hafnia", "design": {"dopant": "Y", "codopant": "Sc", "share": 50}, "added_cations_1e14_per_cm2": {"Sc": 3.63, "Y": 3.63}, "method": "Learned potentials made this structure. NEP89 quenched the two films, and PET-MAD relaxed them, and then, with every mass set to 25 u, melted the middle of the stack at 5000 K, held it at 3200 K for 4.5 ps, cooled it to 1400 K in 9 ps and then to 100 K, and relaxed it. r²SCAN at 500 eV (PAW, Γ point, dipole correction) then relaxed it for up to 12 steps, towards 0.12 eV/Å. Atoms tagged 0 stayed where the potentials put them, and those tagged 2 moved as one body. The undoped stacks' and crystalline oxides' values were calculated beforehand in the DFT code, with the same PAW files. A threshold shift is the vacuum step of a blank, which is the same stack with a layer of HfO₂, less this stack's.", "check_against_measurements": "This method missed its check: for six elements, differences between mean shifts were 0.32 V off, where 0.25 was allowed and predicting no change gives 0.44. That supports a large change's direction, and not its size. The other quantities are unchecked. Measured with Sc alone, in other stacks: −0.05 V for a whole film of its oxide, with fixed charge taken out (Adachi et al., ECS Transactions 11(4), 157, 2007). Measured with Y alone, in other stacks: −0.14 V for 0.1 nm of its oxide, and −0.22 V for 0.7 nm (Zheng et al., IEEE Transactions on Electron Devices, 2022).", "limits": "There is no silicon channel, gate metal or fixed charge, and the layer was put at the interface by hand. The potentials have no explicit long-range electrostatics. PET-MAD's energies favour large dipoles more than r²SCAN's do, so it probably exaggerates differences between layers. The slab's free faces can set its gap. The melt's height is fixed by an assumed volume for each oxide, which the added thickness mostly repeats.", "note": "This is one small glass. Its step scatters from glass to glass by 0.6 to 1.2 V, depending on the layer, so only the mean of many is a prediction. A state's shares are as the DFT code divides it among the atoms, and another division would give other shares.", "zero_of_the_shifts": "The blank only adds HfO₂ to HfO₂, which should shift nothing, yet its vacuum step lies 0.26 ± 0.05 V from that of the stack with no layer, for an unknown cause. So the zero of these shifts is unsure by about that much, and those from the blank were mostly more negative than the measured ones.", "threshold_shift_of_all_cells_V": {"mean": -0.287, "standard_error": 0.081, "cells": 128, "mean_from_the_stack_with_no_layer": -0.023}, "r2SCAN": {"vacuum_step_hafnia_less_silica_eV": -2.32, "slab_gap_eV": 3.857, "highest_filled_state_shares": {"O": 0.95, "Si": 0.02, "Hf": 0.0, "Y": 0.01, "Sc": 0.01}, "lowest_empty_state_shares": {"O": 0.39, "Si": 0.0, "Hf": 0.61, "Y": 0.0, "Sc": 0.0}, "threshold_shift_V": 1.369, "largest_force_left_eV_per_angstrom": 0.571, "dopants": {"Sc": {"effective_coordination_number": 5.04, "oxygen_bond_angstrom": 2.075, "share_of_its_oxygens_on_Si": 0.53, "share_of_its_oxygens_on_Hf": 0.35}, "Y": {"effective_coordination_number": 4.84, "oxygen_bond_angstrom": 2.252, "share_of_its_oxygens_on_Si": 0.63, "share_of_its_oxygens_on_Hf": 0.37}}, "Si_O_Si_bridges": 40, "oxygens_on_one_Si": 16, "O_O_bonds": 0}, "structure_from_the_learned_potentials": {"cell_angstrom": [10.5, 10.5, 28.0], "elements": "O O O O Si O O Si O O O Si O O Si O O Si O O O O O O O O O O Si O Si O Si O O Si O Si O O O O Si O Si O O Si O O Si Si Si O O Si O O O O O Si Si O Si Si O Si Si Si O O O O O O O O O O Hf Hf Hf Hf Hf O Hf O O Hf Hf O O O O O O O O Hf O O O Hf Hf O Hf O O Hf Hf O Hf O O Hf O O O O O O Hf O O Hf Hf Hf O O Hf Hf Hf O Hf O O O O O O O O O Y O O Y O O Sc O O O O Y Sc Sc Y O O O O Sc", "tags": "01000010101100001000110010110110011101110110101010101000111111100011011021212121222121112212122222112212122111122221211112211211211122221111122111111111111111111111", "positions_angstrom": [[1.927, 1.31, 7.48], [7.391, 9.426, 12.492], [3.949, 4.829, 5.708], [0.362, 1.265, 5.359], [1.901, 1.433, 5.847], [4.692, 8.739, 5.224], [6.337, 0.563, 15.204], [2.369, 4.428, 5.838], [2.132, 3.866, 15.329], [0.579, 6.617, 7.282], [2.23, 1.207, 14.318], [6.863, 6.001, 10.655], [9.398, 4.539, 7.059], [5.057, 4.369, 7.909], [8.849, 8.543, 5.904], [2.846, 0.21, 5.332], [1.521, 9.88, 12.484], [0.757, 1.27, 8.596], [10.086, 7.746, 5.183], [2.122, 8.178, 5.703], [9.609, 10.26, 11.543], [3.957, 9.873, 13.961], [7.41, 8.107, 5.271], [7.438, 3.297, 8.285], [5.273, 2.393, 9.596], [5.612, 6.641, 6.518], [4.503, 7.992, 9.361], [2.352, 6.807, 10.326], [5.364, 5.053, 6.478], [1.78, 4.06, 12.785], [5.677, 4.271, 14.496], [6.166, 9.104, 7.342], [8.04, 3.655, 6.808], [0.125, 6.299, 11.813], [0.324, 5.268, 9.458], [8.711, 7.967, 9.08], [9.86, 1.13, 7.791], [0.628, 0.259, 11.406], [4.857, 1.174, 11.884], [0.655, 2.673, 9.391], [2.357, 2.89, 5.285], [8.018, 9.212, 9.807], [9.299, 5.598, 12.59], [6.804, 4.389, 5.997], [2.681, 4.63, 13.977], [1.598, 4.3, 7.294], [3.756, 7.947, 12.172], [5.981, 8.136, 6.035], [7.245, 0.953, 10.784], [1.528, 5.65, 5.084], [5.632, 1.095, 10.499], [9.491, 1.085, 6.204], [6.049, 3.649, 9.01], [8.904, 10.156, 5.752], [3.611, 9.394, 7.53], [0.962, 7.053, 5.765], [3.72, 3.016, 18.029], [10.231, 7.782, 9.701], [7.686, 6.723, 9.416], [1.041, 0.172, 9.813], [6.6, 4.474, 10.266], [8.045, 10.093, 11.177], [3.958, 7.33, 10.733], [8.875, 8.168, 7.478], [4.966, 9.235, 8.421], [0.256, 5.11, 7.797], [5.342, 6.435, 11.034], [0.724, 6.664, 10.326], [3.306, 9.262, 5.931], [2.352, 10.149, 13.888], [5.236, 10.404, 9.469], [8.444, 2.309, 5.984], [2.446, 6.534, 22.854], [0.942, 3.095, 17.834], [2.442, 1.285, 22.857], [6.333, 8.435, 15.147], [5.944, 8.974, 22.913], [9.509, 3.372, 15.69], [4.191, 1.324, 20.903], [4.072, 8.184, 16.733], [9.445, 5.163, 21.383], [4.195, 2.578, 22.487], [0.696, 7.826, 22.485], [9.44, 4.124, 17.525], [7.693, 7.827, 22.484], [9.607, 4.017, 12.458], [0.639, 6.814, 18.769], [9.42, 0.122, 19.248], [7.694, 1.327, 20.902], [0.695, 2.576, 22.486], [0.529, 1.409, 18.817], [2.445, 8.975, 22.916], [0.667, 8.136, 17.123], [0.696, 4.048, 21.097], [0.69, 1.326, 20.901], [2.445, 3.726, 22.914], [9.443, 6.531, 22.855], [7.692, 6.577, 20.9], [5.308, 3.509, 15.896], [2.372, 9.435, 17.233], [5.943, 6.534, 22.855], [9.445, 3.722, 22.908], [2.416, 0.388, 19.181], [2.447, 10.413, 21.388], [9.425, 9.392, 17.382], [5.944, 1.285, 22.857], [5.944, 5.163, 21.384], [1.856, 9.089, 15.074], [9.436, 7.988, 18.948], [7.653, 6.913, 18.771], [4.302, 1.27, 18.822], [7.694, 9.3, 21.097], [5.944, 10.414, 21.387], [9.445, 8.971, 22.908], [5.945, 3.725, 22.912], [7.681, 1.529, 18.764], [4.192, 6.575, 20.898], [5.779, 7.969, 18.705], [7.982, 5.767, 17.091], [7.513, 3.159, 17.383], [6.008, 5.461, 19.217], [4.194, 4.048, 21.098], [4.194, 7.825, 22.485], [6.01, 0.083, 19.03], [4.235, 4.153, 13.679], [7.695, 2.578, 22.485], [5.782, 9.339, 16.953], [5.617, 4.014, 17.807], [4.194, 9.298, 21.098], [2.329, 5.472, 19.179], [2.366, 4.368, 17.28], [4.115, 6.901, 18.714], [9.446, 10.413, 21.385], [0.698, 9.299, 21.098], [2.445, 5.163, 21.385], [7.694, 4.05, 21.096], [8.119, 0.501, 17.07], [9.491, 5.452, 19.233], [5.897, 2.568, 19.165], [0.659, 0.181, 17.221], [0.607, 5.604, 17.046], [9.445, 1.281, 22.858], [0.694, 6.574, 20.9], [4.095, 0.169, 17.134], [4.715, 1.474, 13.938], [6.671, 3.149, 13.903], [7.627, 8.361, 17.285], [0.581, 7.221, 15.108], [4.145, 5.495, 17.292], [2.572, 6.224, 14.356], [0.622, 3.583, 11.111], [9.209, 8.591, 15.344], [7.887, 6.073, 11.925], [0.657, 1.778, 11.966], [6.086, 5.832, 14.622], [4.406, 7.681, 14.167], [7.764, 2.167, 15.415], [7.717, 6.942, 15.421], [0.32, 2.477, 14.116], [9.361, 2.657, 18.997], [9.023, 1.068, 14.344], [9.303, 6.181, 14.125], [2.456, 8.093, 18.818], [7.854, 9.924, 14.317]]}, "structure_after_r2SCAN": {"cell_angstrom": [10.5, 10.5, 28.0], "elements": "O O O O Si O O Si O O O Si O O Si O O Si O O O O O O O O O O Si O Si O Si O O Si O Si O O O O Si O Si O O Si O O Si Si Si O O Si O O O O O Si Si O Si Si O Si Si Si O O O O O O O O O O Hf Hf Hf Hf Hf O Hf O O Hf Hf O O O O O O O O Hf O O O Hf Hf O Hf O O Hf Hf O Hf O O Hf O O O O O O Hf O O Hf Hf Hf O O Hf Hf Hf O Hf O O O O O O O O O Y O O Y O O Sc O O O O Y Sc Sc Y O O O O Sc", "tags": "01000010101100001000110010110110011101110110101010101000111111100011011021212121222121112212122222112212122111122221211112211211211122221111122111111111111111111111", "positions_angstrom": [[1.927, 1.31, 7.48], [7.284, 9.389, 12.438], [3.949, 4.829, 5.708], [0.362, 1.265, 5.359], [1.901, 1.433, 5.847], [4.692, 8.739, 5.224], [6.309, 1.094, 14.579], [2.369, 4.428, 5.838], [2.097, 4.075, 14.963], [0.579, 6.617, 7.282], [2.071, 1.322, 14.249], [6.732, 6.074, 10.6], [9.398, 4.539, 7.059], [5.057, 4.369, 7.909], [8.849, 8.543, 5.904], [2.846, 0.21, 5.332], [1.35, 9.936, 12.453], [0.757, 1.27, 8.596], [10.086, 7.746, 5.183], [2.122, 8.178, 5.703], [9.468, 10.357, 11.474], [3.824, 10.075, 13.831], [7.41, 8.107, 5.271], [7.438, 3.297, 8.285], [5.252, 2.353, 9.474], [5.612, 6.641, 6.518], [4.566, 7.859, 9.192], [2.295, 6.849, 10.272], [5.364, 5.053, 6.478], [1.758, 4.236, 12.441], [5.631, 4.631, 14.016], [6.166, 9.104, 7.342], [8.04, 3.655, 6.808], [0.052, 6.443, 11.808], [0.267, 5.322, 9.456], [8.62, 7.986, 9.057], [9.86, 1.13, 7.791], [0.498, 0.313, 11.356], [4.706, 1.355, 11.782], [0.651, 2.719, 9.279], [2.357, 2.89, 5.285], [7.923, 9.252, 9.748], [9.203, 5.676, 12.474], [6.804, 4.389, 5.997], [2.623, 4.876, 13.616], [1.598, 4.3, 7.294], [3.703, 8.413, 11.788], [5.981, 8.136, 6.035], [7.128, 0.983, 10.8], [1.528, 5.65, 5.084], [5.527, 1.117, 10.464], [9.491, 1.085, 6.204], [6.031, 3.635, 8.981], [8.904, 10.156, 5.752], [3.611, 9.394, 7.53], [0.962, 7.053, 5.765], [3.656, 2.967, 17.48], [10.134, 7.817, 9.694], [7.54, 6.774, 9.342], [0.988, 0.175, 9.8], [6.449, 4.548, 10.23], [7.912, 10.1, 11.134], [3.892, 7.411, 10.581], [8.875, 8.168, 7.478], [4.966, 9.235, 8.421], [0.256, 5.11, 7.797], [5.24, 6.539, 11.14], [0.664, 6.734, 10.305], [3.306, 9.262, 5.931], [2.218, 10.273, 13.799], [5.148, 10.333, 9.547], [8.444, 2.309, 5.984], [2.251, 6.474, 22.519], [0.819, 3.016, 17.453], [2.247, 1.225, 22.522], [6.166, 8.728, 15.013], [5.748, 8.914, 22.578], [9.414, 3.634, 15.305], [3.996, 1.264, 20.568], [3.875, 8.136, 16.675], [9.249, 5.103, 21.048], [3.999, 2.517, 22.152], [0.5, 7.766, 22.15], [9.26, 4.096, 17.182], [7.498, 7.767, 22.149], [9.541, 4.111, 12.308], [0.496, 6.771, 18.452], [9.193, 0.082, 18.902], [7.498, 1.267, 20.567], [0.499, 2.516, 22.15], [0.34, 1.373, 18.47], [2.249, 8.914, 22.581], [0.535, 8.099, 16.845], [0.5, 3.988, 20.762], [0.495, 1.265, 20.566], [2.249, 3.666, 22.579], [9.248, 6.471, 22.52], [7.496, 6.516, 20.565], [5.419, 3.676, 15.349], [2.244, 9.397, 17.062], [5.747, 6.473, 22.52], [9.249, 3.662, 22.573], [2.248, 0.356, 18.82], [2.251, 10.353, 21.053], [9.252, 9.293, 17.125], [5.748, 1.224, 22.522], [5.749, 5.103, 21.049], [1.772, 9.202, 14.962], [9.28, 7.899, 18.658], [7.496, 6.73, 18.463], [4.132, 1.293, 18.47], [7.498, 9.24, 20.762], [5.749, 10.353, 21.052], [9.249, 8.911, 22.573], [5.749, 3.665, 22.576], [7.487, 1.441, 18.379], [3.997, 6.514, 20.563], [5.673, 7.854, 18.527], [7.672, 5.582, 16.76], [7.404, 2.971, 16.918], [5.825, 5.341, 18.883], [3.998, 3.987, 20.762], [3.998, 7.765, 22.15], [5.785, 0.039, 18.811], [4.17, 4.407, 13.291], [7.499, 2.517, 22.15], [5.702, 9.238, 16.946], [5.551, 3.997, 17.334], [3.999, 9.238, 20.763], [2.184, 5.387, 18.845], [2.224, 4.351, 16.95], [3.952, 6.836, 18.392], [9.25, 10.352, 21.05], [0.503, 9.239, 20.763], [2.249, 5.102, 21.049], [7.498, 3.989, 20.761], [7.616, 0.15, 16.823], [9.281, 5.372, 18.903], [5.765, 2.538, 18.732], [0.42, 0.121, 16.946], [0.457, 5.574, 16.76], [9.249, 1.22, 22.522], [0.498, 6.514, 20.565], [4.027, 0.126, 16.85], [4.438, 1.718, 13.782], [6.826, 3.859, 13.308], [7.496, 8.119, 16.992], [0.487, 7.354, 14.74], [4.016, 5.448, 16.94], [2.513, 6.464, 13.959], [0.529, 3.642, 10.947], [9.064, 8.7, 15.117], [7.82, 6.187, 11.802], [0.576, 1.848, 11.848], [5.884, 6.195, 14.313], [4.437, 7.955, 13.703], [7.622, 2.648, 14.759], [7.564, 7.098, 15.146], [0.249, 2.601, 13.918], [9.174, 2.584, 18.607], [8.949, 1.274, 14.148], [9.162, 6.257, 14.003], [2.243, 8.019, 18.641], [7.679, 10.194, 14.22]]}, "run_times": ["melt and quench of 2 cells with the learned potential PET-MAD, 64 runs (164 atoms): 2,066 to 5,312 s each on 4 vCPUs (AMD EPYC, Intel Xeon).", "r²SCAN relaxation, 128 runs (164 atoms): 88 to 698 s each on 16 vCPUs (AMD EPYC, Intel Xeon).", "HSE06 single point, 4 runs (164 atoms): 453 to 908 s each on 16 vCPUs (AMD EPYC, Intel Xeon)."]}